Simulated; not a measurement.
{"material": "amorphous Hf₂₁Te₇₉ oxide", "family": "optical oxide films and glasses", "design": {"base": "Te", "second": "Hf", "second_percent": 21, "third": null, "third_percent": 0, "fourth": null, "fourth_percent": 0}, "nominal_atomic_percent": {"Hf": 7.0, "O": 66.67, "Te": 26.33}, "method": "One cell of this glass, which learned potentials quenched from the melt and DFT then relaxed. One cell's values scatter about the glass's. Springs kept the hot anions from pairing. So fast a quench leaves more disorder than a real glass has, and the composition may really crystallise or unmix. VASP then calculated the cells in r²SCAN+rVV10 at one k-point, without spin. A cell counts as relaxed if no force is over 0.15 eV/Å. A learned potential proposes how the ions follow a strain or a field, and directions in which it slides are pinned. That can leave one cell's modulus a fifth too high. The moduli are Voigt's averages, an upper bound. Neighbours are counted within 1.32 times the cation's usual distance to its three nearest anions, and their means are over the cations. The mean bond length averages each kind of bond's median. The formation energy is from the elements' crystals and molecules, whose runs had their own cutoff and k-meshes, with no correction. The electrons' responses are plain r²SCAN's. The spectrum is of independent electrons on a finer mesh, with the empty bands raised by HSE06's shift. Tauc's line is fitted where α is 30,000 to 200,000 per cm, and no gap is given where it ends well below the cells' lowest transitions. The index is at 633 nm, from ε∞ in a finite field, with that spectrum's dispersion.", "check_against_measurements": {"summary": "Against measurements on dense films and bulk glasses of oxides and oxynitrides, this method's mean error, and its root-mean-square error in a change, were: density 1% low and 5% (45 cases); Young's modulus 18% low and 21% (29 cases); index 1% high and 3% (34 cases); dielectric constant κ 3% low and 37% (76 cases); Tauc gap 13% low and 23% (31 cases, and 1 with no value). Over amorphous materials of all sorts, they were 1% high and 2% for 50 bond lengths, and 1% high and 13% for 53 coordination numbers. No formation energy or thermal conductivity was compared.", "properties": {"density": {"bar": "met", "least_change_taken_as_resolved": "12%"}, "Young's modulus": {"bar": "missed, with an error in a change of 21% (23% among films), against a bar of 11% and 64% for predicting no change", "least_change_taken_as_resolved": "26%"}, "refractive index": {"bar": "missed, with an error in a change of 4.1% among films, against a bar of 3.5% and 19% for predicting no change", "least_change_taken_as_resolved": "7%"}, "dielectric constant κ": {"bar": "missed, with an error in a change of 37% (45% among films), against a bar of 15% and 90% for predicting no change", "least_change_taken_as_resolved": "57%"}, "Tauc gap": {"bar": "missed, with an error in a change of 23%, against a bar of 9% and 39% for predicting no change", "least_change_taken_as_resolved": "26%"}, "mean bond length": {"bar": "missed, with an error in a change of 2.7% among films, against a bar of 2% and 22% for predicting no change", "least_change_taken_as_resolved": "4%"}, "mean coordination number": {"bar": "missed, with an error in a change of 13% (15% among films), against a bar of 10% and 69% for predicting no change", "least_change_taken_as_resolved": "17%"}}}, "atoms_in_the_cell": {"Hf": 7, "O": 68, "Te": 27}, "density_g_per_cm3": 6.05, "youngs_modulus_gpa": 52.328, "mean_coordination": 4.412, "mean_bond_length_angstrom": 1.993, "formation_energy_ev_per_atom": -1.619, "static_dielectric_constant": 16.157, "refractive_index": 2.148, "tauc_gap_ev": 3.735, "bulk_modulus_gpa": 33.972, "shear_modulus_gpa": 21.044, "electronic_dielectric_constant": 4.333, "hse06_gap_between_levels_at_gamma_ev": 2.215, "failures": [], "structure_from_the_learned_potential": {"cubic_cell_side_angstrom": 11.597, "positions_angstrom": {"Hf": [[2.736, 11.381, 4.469], [5.163, 6.759, 9.629], [0.89, 2.934, 3.698], [4.036, 8.494, 0.805], [1.967, 0.398, 7.855], [3.141, 3.112, 9.015], [4.339, 2.908, 3.584]], "O": [[5.366, 2.099, 5.051], [9.087, 9.286, 1.757], [7.431, 10.764, 3.605], [1.211, 8.451, 9.331], [7.333, 2.897, 7.13], [10.31, 7.806, 0.026], [1.186, 2.315, 1.671], [11.523, 8.938, 2.517], [9.819, 11.141, 5.872], [10.158, 10.631, 9.575], [1.157, 11.368, 5.897], [6.907, 6.868, 5.83], [11.147, 4.751, 0.476], [6.305, 3.147, 2.49], [6.791, 7.883, 8.665], [8.925, 5.934, 10.182], [2.166, 9.347, 4.485], [4.91, 4.807, 4.294], [2.296, 11.231, 2.501], [2.647, 4.197, 3.583], [8.88, 5.327, 7.357], [9.661, 2.181, 5.83], [3.448, 2.907, 11.058], [2.687, 9.77, 11.517], [11.369, 0.902, 3.832], [0.22, 4.754, 4.319], [9.854, 8.054, 9.029], [6.219, 5.408, 8.341], [2.796, 10.064, 7.673], [10.548, 3.176, 2.717], [6.432, 6.18, 11.11], [4.031, 4.98, 9.779], [1.574, 2.306, 8.277], [4.393, 6.134, 6.402], [5.306, 8.918, 10.692], [4.764, 4.555, 1.039], [2.084, 5.15, 6.225], [3.382, 0.728, 6.289], [1.3, 11.247, 9.642], [8.166, 7.045, 1.119], [11.084, 6.853, 5.802], [6.723, 0.929, 1.249], [2.6, 7.922, 2.112], [2.693, 1.758, 3.961], [9.187, 0.319, 1.792], [1.533, 4.32, 10.013], [3.774, 6.87, 11.282], [8.914, 1.363, 8.429], [5.165, 9.972, 1.828], [8.598, 3.445, 1.133], [3.849, 7.778, 8.533], [0.634, 2.46, 5.689], [4.356, 3.294, 7.322], [9.02, 7.939, 3.894], [8.256, 4.91, 3.586], [0.469, 11.497, 0.487], [8.858, 8.293, 6.517], [8.228, 10.161, 7.967], [0.54, 5.973, 8.07], [3.821, 1.144, 8.776], [8.865, 1.14, 10.896], [5.616, 10.323, 8.05], [4.717, 10.81, 4.444], [11.36, 0.584, 7.692], [6.301, 0.072, 10.353], [10.375, 3.987, 9.301], [4.27, 1.874, 1.795], [5.438, 7.343, 1.906]], "Te": [[8.168, 1.307, 6.668], [10.584, 3.033, 0.807], [9.905, 7.504, 2.01], [4.838, 10.582, 9.767], [8.34, 3.166, 3.052], [4.993, 1.547, 6.886], [3.129, 4.858, 11.534], [6.844, 8.981, 7.18], [1.314, 8.04, 3.476], [9.374, 10.62, 3.129], [2.237, 8.288, 7.748], [3.265, 5.717, 4.767], [8.419, 4.481, 8.911], [6.512, 5.903, 1.392], [8.68, 7.774, 10.599], [5.654, 2.556, 0.705], [10.04, 9.482, 7.782], [0.109, 5.012, 6.25], [0.013, 5.456, 9.83], [11.181, 0.873, 5.695], [10.456, 0.921, 9.488], [7.819, 11.444, 0.167], [5.845, 9.622, 3.531], [9.046, 6.685, 5.382], [0.887, 9.857, 10.871], [2.122, 0.763, 1.002], [6.077, 5.197, 6.411]]}}, "structure_relaxed_by_dft": {"cubic_cell_side_angstrom": 11.664, "positions_angstrom": {"Hf": [[2.766, 11.449, 4.402], [5.248, 6.679, 9.731], [0.859, 2.845, 3.751], [3.999, 8.515, 0.78], [2.045, 0.213, 7.818], [2.991, 3.143, 9.155], [4.313, 2.999, 3.533]], "O": [[5.207, 2.343, 5.146], [8.986, 9.381, 1.895], [7.392, 11.053, 3.387], [1.347, 8.422, 9.587], [7.575, 2.843, 7.334], [10.289, 7.828, 0.308], [1.247, 2.299, 1.705], [11.492, 9.103, 2.626], [10.129, 10.877, 5.779], [10.066, 11.271, 9.497], [1.259, 11.367, 5.875], [6.894, 6.8, 5.983], [11.261, 4.845, 0.73], [6.36, 3.039, 2.513], [6.846, 7.823, 8.816], [9.286, 6.101, 10.096], [2.255, 9.404, 4.353], [4.875, 4.915, 4.156], [2.394, 11.332, 2.436], [2.573, 4.205, 3.701], [9.265, 4.985, 7.305], [9.619, 1.793, 5.468], [3.252, 2.87, 11.132], [2.695, 9.863, 11.546], [11.65, 0.783, 3.806], [0.077, 4.595, 4.444], [10.096, 8.591, 9.515], [6.033, 5.404, 8.304], [2.752, 9.984, 7.808], [10.587, 3.042, 2.747], [6.49, 6.2, 11.304], [4.21, 4.829, 10.002], [1.299, 2.13, 8.665], [4.343, 6.182, 6.28], [5.266, 8.925, 10.746], [4.663, 4.485, 1.176], [2.004, 5.425, 6.18], [3.454, 0.656, 6.286], [1.225, 11.256, 9.646], [8.065, 7.104, 1.474], [11.114, 6.784, 5.776], [6.725, 0.811, 1.0], [2.415, 8.008, 1.951], [2.726, 1.777, 3.966], [9.277, 0.417, 1.534], [1.679, 4.635, 9.875], [3.8, 6.832, 11.359], [9.962, 2.36, 8.142], [5.107, 10.001, 1.78], [8.648, 3.558, 1.251], [3.843, 7.614, 8.626], [0.591, 2.319, 5.75], [4.14, 3.329, 7.404], [8.99, 8.065, 4.148], [8.271, 4.802, 3.765], [0.552, 11.578, 0.487], [8.933, 8.103, 6.88], [8.199, 10.113, 8.162], [0.302, 6.21, 8.193], [3.672, 1.175, 8.734], [8.588, 1.675, 10.681], [5.579, 10.139, 8.042], [4.765, 10.956, 4.35], [11.534, 0.46, 7.653], [6.318, 0.035, 10.172], [10.731, 4.053, 9.689], [4.327, 1.805, 1.797], [5.316, 7.352, 1.961]], "Te": [[8.112, 1.114, 6.572], [10.572, 3.162, 0.82], [9.799, 7.619, 2.227], [4.882, 10.537, 9.733], [8.436, 3.106, 3.153], [4.938, 1.661, 6.92], [3.143, 4.853, 11.639], [7.015, 8.83, 7.271], [1.256, 8.157, 3.416], [9.336, 10.915, 2.975], [2.207, 8.174, 7.948], [3.244, 5.806, 4.684], [8.812, 3.863, 8.69], [6.469, 5.95, 1.516], [8.82, 7.76, 10.715], [5.752, 2.477, 0.758], [10.1, 9.909, 8.12], [0.097, 5.019, 6.321], [0.009, 5.69, 9.986], [11.259, 0.699, 5.637], [11.13, 1.427, 9.328], [7.987, 0.1, 11.372], [5.915, 9.806, 3.44], [9.091, 6.721, 5.536], [0.887, 9.963, 10.995], [2.197, 0.817, 0.973], [5.985, 5.184, 6.452]]}}, "run_times": ["melt and quench on the learned potential PET-MAD-S 1.6 (with VASP's single points, to correct its pressure), 6 runs (99 to 102 atoms): 8,378 to 9,944 s each on 4 vCPUs (AMD EPYC).", "r²SCAN+rVV10 relaxation in VASP, 6 runs (99 to 102 atoms): 487 to 2,987 s each on 16 vCPUs (AMD EPYC, Intel Xeon).", "r²SCAN response to a field in VASP, 4 runs (99 to 102 atoms): 2,022 to 2,639 s each on 16 vCPUs (AMD EPYC).", "r²SCAN+rVV10 force constants in VASP, 4 runs (99 to 102 atoms): 553 to 1,057 s each on 16 vCPUs (AMD EPYC, Intel Xeon).", "r²SCAN+rVV10 elastic constants in VASP, 6 runs (99 to 102 atoms): 787 to 1,139 s each on 16 vCPUs (AMD EPYC, Intel Xeon).", "HSE06 levels in VASP, 4 runs (99 to 102 atoms): 146 to 288 s each on 16 vCPUs (AMD EPYC, Intel Xeon).", "r²SCAN optical spectrum in VASP, 4 runs (99 to 102 atoms): 608 to 1,183 s each on 16 vCPUs (AMD EPYC, Intel Xeon)."]}